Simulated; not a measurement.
{"formula": "Cs2Pd3Po4", "space_group": "Fmmm", "property": "spin–orbit splittings at the band edges", "method": {"name": "r²SCAN with spin–orbit coupling", "program": "dft", "known_error": "In our tests on 11 semiconductors with no atom heavier than tellurium, r²SCAN's split-off energies were typically 5% under the measured ones (in Carrier and Wei, arXiv:cond-mat/0403409), while its gaps are usually too narrow, and its spin splittings have had only one test against measurement (Sakano et al., arXiv:1205.3005)."}, "notes": ["The bands, and so the gap, were made self-consistent with spin–orbit coupling, with no atom moved.", "The crystal has an inversion, which with time reversal keeps every level twofold, so no band's spins are split.", "Coordinates of k are in the reciprocal axes of the conventional cell.", "The remaining notes are on the crystal's structure and ground state.", "Nearly all the compounds of Po from which the hull is built are copies of like elements' compounds, so a missing competing phase is likelier than usual.", "The ground state's two gaps alone don't show whether spin–orbit coupling has inverted the bands.", "Without spin–orbit coupling, the gap in r²SCAN+rVV10 of a compound of Pb, Bi or Po can be far wider than the real one, as it is in PbTe and Bi₂Te₃."], "caution": "Some of these results are doubtful; see the notes after them.", "values": {"r²SCAN_gap_without_the_coupling_eV": 0.32, "r²SCAN_gap_with_the_coupling_eV": 0.23, "valence_top_at": "near k = (0.64, 0, 0)", "conduction_bottom_at": "near k = (0.41, 0.01, 0.99)", "valence_spin_splitting_meV": 0, "valence_spin_splitting_coefficient_α_eV_Å": 0, "conduction_spin_splitting_meV": 0, "conduction_spin_splitting_coefficient_α_eV_Å": 0}, "structure": {"cell": {"a": 6.996, "b": 12.181, "c": 14.497}, "sites": [["Cs", "8i", 0, 0, 0.3634], ["Pd", "4a", 0, 0, 0], ["Pd", "8e", 0.25, 0.25, 0], ["Po", "16m", 0, 0.1669, 0.1248]], "relaxed_in": "r²SCAN+rVV10", "starting_structure": "a guess, made by putting other elements into another crystal's structure, with its cell estimated from like compounds, by learned potentials and a fit to DFT's volumes"}, "ground_state": {"method": "r²SCAN+rVV10", "program": "dft", "energy_above_hull_meV_per_atom": 0, "magnetic_order": "none"}, "notes_on_the_results": {"notes": ["In so narrow a gap the coupling may have inverted the bands, which this calculation doesn't check.", "Without the coupling, neither edge is a threefold level that lies clear of the other bands, so no split-off energy is given."]}, "run_times": {"this_property": ["r²SCAN single point, 2 runs (9 atoms): 21 s (32 k-points) and 49 s (160 k-points) on 4 vCPUs (Intel Xeon).", "r²SCAN single point with band energies (9 atoms, 96 k-points, bands at 97 k-points): 27 s on 16 vCPUs (Intel Xeon).", "r²SCAN single point with band energies, 2 runs (9 atoms, 96 k-points): 32 s (bands at 19 k-points) and 45 s (bands at 36 k-points) on 4 vCPUs (Intel Xeon).", "r²SCAN+SOC single point with band energies (9 atoms, 4×4×4 k-mesh, with a search for the band edges over many further k-points): 8.4 min on 16 vCPUs (Intel Xeon).", "Together these used 2.5 vCPU-hours."]}}